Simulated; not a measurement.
{"formula": "Na5TlSn3", "space_group": "P2_1/c", "property": "spin–orbit splittings at the band edges", "method": {"name": "r²SCAN with spin–orbit coupling", "program": "dft", "known_error": "In our tests on 11 semiconductors with no atom heavier than tellurium, r²SCAN's split-off energies were typically 5% under the measured ones (in Carrier and Wei, arXiv:cond-mat/0403409), while its gaps are usually too narrow, and its spin splittings have had only one test against measurement (Sakano et al., arXiv:1205.3005)."}, "notes": ["The bands, and so the gap, were made self-consistent with spin–orbit coupling, with no atom moved.", "The crystal has an inversion, which with time reversal keeps every level twofold, so no band's spins are split.", "Coordinates of k are in the reciprocal axes of the conventional cell."], "caution": "The crystal's structure or ground state is in some doubt; see the notes after the results.", "values": {"r²SCAN_gap_without_the_coupling_eV": 0.45, "r²SCAN_gap_with_the_coupling_eV": 0.44, "valence_top_at": "near k = (0.15, 0, −0.52)", "conduction_bottom_at": "Γ", "valence_spin_splitting_meV": 0, "valence_spin_splitting_coefficient_α_eV_Å": 0, "conduction_spin_splitting_meV": 0, "conduction_spin_splitting_coefficient_α_eV_Å": 0}, "structure": {"cell": {"a": 7.251, "b": 13.686, "c": 11.357, "beta": 105.07}, "sites": [["Na", "4e", 0.0428, 0.088, 0.3451], ["Na", "4e", 0.0685, 0.1919, 0.0302], ["Na", "4e", 0.3386, 0.5544, 0.6595], ["Na", "4e", 0.38, 0.6096, 0.0259], ["Na", "4e", 0.4369, 0.6852, 0.3723], ["Tl", "4e", 0.223, 0.024, 0.8868], ["Sn", "4e", 0.0572, 0.6685, 0.7836], ["Sn", "4e", 0.2683, 0.0884, 0.6315], ["Sn", "4e", 0.3402, 0.2338, 0.825]], "relaxed_in": "r²SCAN", "starting_structure": "a calculated one from the Materials Project"}, "ground_state": {"method": "r²SCAN", "program": "dft", "energy_above_hull_meV_per_atom": 0, "magnetic_order": "none"}, "notes_on_the_results": {"notes": ["Without the coupling, neither edge is a threefold level that lies clear of the other bands, so no split-off energy is given.", "The remaining notes are on the crystal's structure and ground state.", "The ground state's band edges weren't searched for again with spin–orbit coupling, so its gap with that may be too wide.", "In r²SCAN, a gap as narrow as this crystal's is often half the real one, or less."]}, "run_times": {"this_property": ["r²SCAN+SOC single point with band energies (36 atoms, 20 k-points, with a search for the band edges over many further k-points): 1.8 min on 16 vCPUs (AMD EPYC)."]}}